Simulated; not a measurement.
{"formula": "K2CdI4", "space_group": "P2_1/m", "property": "orbital make-up of the electronic states", "method": {"name": "r²SCAN+rVV10, with Löwdin's projections of the states", "program": "our DFT code", "known_error": "In our tests on 61 crystals, our DFT code and VASP agreed within 0.05 eV on a centre and 1 point on a share nine times in ten, but another choice of orbitals often changes a share by 10 to 60% of itself, and typically moves a centre by 0.1 eV, or by 0.3 for an early metal's d and 0.7 for a metal's p."}, "notes": ["Our DFT code projects the states on free atoms' orbitals, made orthogonal by Löwdin's method, and our own script averages over energy, so counts and shares are approximate.", "A shell's centre is the mean energy of the middle 80% of its filled states, over all its element's atoms, and its marks are the means around their 10% and 90% points. Its count includes its share of the bonds, so a formally empty shell has one too.", "In our tests against measurement (in arXiv:1505.05245 and arXiv:2007.11150), r²SCAN put the d states of Zn and Cd 1.6 to 3.2 eV too high.", "Energies are from the valence-band top, and states are counted down to −17 eV. A shell may have gaps between its marks, so its centre is a mean and needn't be a level. Weight in a distant band can pull a mark far out, and the centre too.", "The shares of the highest filled and the lowest empty state are means over any states that are degenerate with them. Those within 0.3 eV can differ, since a flatter band nearby can outweigh that state.", "These states are calculated without spin–orbit coupling, which would split I 5p.", "The remaining notes are on the crystal's structure and ground state.", "The gap of a halide in r²SCAN+rVV10 is typically 25 to 35% too narrow, by our tests.", "With spin–orbit coupling a gap in r²SCAN+rVV10 is usually too narrow, so it needn't be nearer the real one than the gap without."], "caution": "Some of these results are doubtful; see the notes after them.", "values": {"filled_shells": {"K 3p": {"electrons_per_atom": 6.0, "centre_eV": -12.91, "lower_mark_eV": -13.0, "upper_mark_eV": -12.8}, "Cd 4d": {"electrons_per_atom": 10.0, "centre_eV": -7.66, "lower_mark_eV": -7.7, "upper_mark_eV": -7.6}, "I 5p": {"electrons_per_atom": 5.6, "centre_eV": -1.16, "lower_mark_eV": -2.5, "upper_mark_eV": -0.4}}, "shares_within_0.3_eV_of_the_valence_band_top_percent": {"I 5p": 97, "Cd 4d": 1, "the rest": 1}, "shares_within_0.3_eV_of_the_conduction_band_bottom_percent": {"I 5p": 26, "the rest": 74}, "shares_of_the_highest_filled_state_percent": {"I 5p": 98, "Cd 4d": 1, "the rest": 1}, "shares_of_the_lowest_empty_state_percent": {"I 5p": 21, "the rest": 79}}, "structure": {"cell": {"a": 7.99, "b": 8.163, "c": 9.396, "beta": 107.24}, "sites": [["K", "2e", 0.2298, 0.25, 0.0603], ["K", "2e", 0.2313, 0.25, 0.5555], ["Cd", "2e", 0.7649, 0.25, 0.1908], ["I", "2e", 0.5759, 0.25, 0.3954], ["I", "2e", 0.569, 0.25, 0.8922], ["I", "4f", -0.0069, 0.0093, 0.7482]], "relaxed_in": "r²SCAN+rVV10", "starting_structure": "a calculated one, made by putting other elements into a structure from the Materials Project or the Crystallography Open Database and relaxing it with the learned potential PET-OMat"}, "ground_state": {"method": "r²SCAN+rVV10", "program": "our DFT code", "energy_above_hull_meV_per_atom": 15, "magnetic_order": "none"}, "notes_on_the_results": {"notes": ["The highest energy at which K 3p holds most of the states is −12.79 eV, and the next band begins 0.95 eV above that.", "The rest of the states lies in shells that aren't named, such as most elements' outer s, or in no orbital, as between the atoms. At the conduction-band bottom it is so large that the named shells are a poor description. Most metals' empty p shells aren't projected on, so their neighbours' counts and shares take in part of that weight.", "The remaining notes are on the crystal's structure and ground state.", "Another structure of this formula, one built by analogy with a form of Cs₂HgI₄, in space group P2_1, lies 6 meV per atom below the crystal."]}, "run_times": {"this_property": ["Our DFT code, r²SCAN+rVV10 single point with density of states (14 atoms, 36 k-points, 392-point k-mesh for the density of states): 2.1 min on 16 vCPUs (Intel Xeon)."]}}